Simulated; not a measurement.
{"formula": "Zr2Rh3In2", "space_group": "R-3m", "property": "plasma frequency and Fermi velocity", "method": {"name": "r²SCAN", "program": "The DFT code and BoltzTraP2 26.3.1", "known_error": "In our tests on 28 metals, its plasma frequencies missed the measured ones by 13% in the median and were mostly too high, most of all in the magnets Fe and FeSn, at 1.7 and 2.6 times the measured."}, "notes": ["BoltzTraP2 interpolated the bands from 512 irreducible k-points. The sums over the Fermi surface are at 300 K, without spin–orbit coupling. The plasma frequency is Drude's, unscreened. All electrons are taken to have one mean free path λ, which isn't calculated. Correlations that make electrons heavier are left out."], "structure": {"cell": {"a": 4.597, "c": 21.598}, "sites": [["Zr", "6c", 0, 0, 0.3823], ["Rh", "3a", 0, 0, 0], ["Rh", "6c", 0, 0, 0.258], ["In", "6c", 0, 0, 0.1301]], "relaxed_in": "r²SCAN", "starting_structure": "a calculated one from the Alexandria database"}, "values": {"plasma_frequency_eV": 3.47, "rms_fermi_velocity_1e5_m_per_s": 5.56, "resistivity_times_mean_free_path_1e-16_ohm_m2": 23.3, "lowest_plasma_frequency_eV": 3.19, "highest_plasma_frequency_eV": 3.99, "resistivity_times_mean_free_path_along_best_axis_1e-16_ohm_m2": 17.8, "resistivity_times_mean_free_path_along_worst_axis_1e-16_ohm_m2": 27.6}, "ground_state": {"method": "r²SCAN", "program": "dft", "energy_above_hull_meV_per_atom": 36, "magnetic_order": "none"}, "notes_on_the_results": {"notes": ["The plasma frequency is 3.19 eV in the ab plane and 3.99 along c, with a root mean square of 3.47. On their own k-mesh, these sums have 0.28 states per eV and atom at the Fermi level.", "The resistivity times λ is 27.6 × 10⁻¹⁶ Ω m² in the ab plane and 17.8 along c, with a harmonic mean of 23.3."]}, "run_times": {"this_property": ["r²SCAN single point with band energies, 2 runs (7 atoms, 392 k-points): 22 s (bands at 168 k-points) and 24 s (bands at 72 k-points) on 4 vCPUs (Intel Xeon).", "r²SCAN single point with band energies, 3 runs (7 atoms, 392 k-points): from 5 s to 17 s (both of those: bands at 320 k-points) on 16 vCPUs, summing to 28 s.", "BoltzTraP2, band interpolation and Boltzmann transport, 3 runs (7 atoms, 4 bands): from 5 s (512 irreducible k-points) to 7 s (168 irreducible k-points) on 4 vCPUs (AMD EPYC), summing to 18 s.", "Together these used 12 vCPU-minutes."]}}